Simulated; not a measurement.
{"material": "amorphous Al₈₇Ti₁₃ oxide", "nominal_atomic_percent": {"Al": 33.92, "O": 61.01, "Ti": 5.07}, "how_its_cells_were_made": "The learned potential PET-MAD-S 1.6 cooled 6 melts of about 100 atoms (starting temperature 3000 to 3400 K) at 66 to 74 K/ps, with its pressure corrected to DFT's, to 45% of their starting temperature, and then to 300 K in a few ps. VASP, in r²SCAN+rVV10 without spin, then relaxed each glass's atoms and volume at 0 K. Springs kept the hot anions from pairing. So fast a quench leaves more disorder than a real glass has, and the composition may really crystallise or unmix.", "cell": "Number 4 of 6. One cell's values scatter about the glass's.", "atoms_in_the_cell": {"Al": 34, "O": 61, "Ti": 5}, "structure": {"method": "A learned potential's quench, last relaxed in r²SCAN+rVV10 by our DFT code.", "cubic_cell_side_angstrom": 10.212, "positions_angstrom": {"Al": [[1.34, 7.33, 2.66], [6.25, 3.67, 5.63], [6.38, 2.8, 8.62], [8.98, 8.27, 7.71], [9.69, 0.7, 6.76], [3.41, 5.6, 0.06], [6.51, 5.58, 0.51], [2.91, 9.32, 3.77], [6.2, 2.12, 1.1], [1.64, 1.0, 9.94], [9.1, 2.2, 1.34], [8.43, 5.64, 8.67], [0.76, 10.15, 2.47], [0.62, 3.81, 0.15], [10.12, 4.6, 3.27], [3.21, 1.99, 2.45], [4.48, 1.07, 5.44], [0.98, 8.53, 5.69], [5.59, 0.03, 2.79], [7.9, 9.16, 5.11], [6.97, 4.22, 2.86], [4.59, 7.06, 2.54], [6.57, 7.12, 6.36], [2.51, 0.7, 7.3], [7.73, 6.79, 3.21], [9.21, 7.65, 0.51], [3.99, 4.82, 3.65], [7.81, 0.32, 9.36], [7.63, 1.67, 4.39], [5.35, 5.07, 7.73], [3.49, 2.95, 9.63], [8.06, 9.7, 1.95], [0.89, 5.86, 7.98], [5.9, 10.11, 7.53]], "O": [[2.86, 1.79, 0.77], [7.65, 7.13, 7.83], [4.95, 1.69, 2.4], [6.39, 3.96, 1.22], [0.23, 2.06, 0.04], [7.21, 10.05, 3.6], [6.0, 1.82, 5.14], [2.77, 8.52, 5.33], [9.43, 8.42, 5.99], [7.82, 1.99, 0.06], [1.09, 0.06, 6.31], [5.63, 4.16, 4.0], [5.18, 2.3, 9.82], [0.84, 8.79, 3.69], [8.97, 9.99, 8.07], [5.36, 8.58, 2.07], [2.48, 1.96, 8.54], [2.21, 0.67, 3.16], [4.38, 6.63, 4.25], [2.31, 4.17, 0.2], [6.34, 6.19, 2.31], [0.67, 7.37, 1.05], [9.41, 0.68, 2.29], [6.61, 9.04, 6.36], [8.09, 6.33, 0.14], [2.97, 8.01, 2.57], [6.43, 5.35, 6.29], [1.77, 9.82, 8.65], [3.58, 8.8, 10.09], [3.79, 5.58, 1.92], [5.17, 6.69, 0.0], [1.53, 6.96, 6.62], [2.29, 6.6, 9.24], [7.69, 2.5, 2.76], [9.99, 3.73, 1.75], [6.88, 4.62, 8.89], [3.35, 4.9, 5.45], [8.57, 9.3, 0.25], [10.12, 7.55, 8.85], [8.44, 5.18, 3.34], [9.31, 5.4, 7.07], [6.93, 1.27, 7.98], [4.27, 0.22, 7.01], [1.23, 9.8, 0.83], [6.56, 0.27, 1.24], [4.46, 10.07, 4.16], [1.36, 4.28, 6.91], [2.94, 1.91, 5.82], [7.34, 7.47, 4.73], [1.02, 5.89, 3.49], [9.75, 2.35, 7.29], [7.99, 3.26, 5.34], [8.69, 0.59, 5.33], [6.28, 9.36, 9.06], [2.92, 3.39, 3.48], [5.43, 3.33, 7.18], [8.59, 8.0, 2.3], [4.19, 4.61, 9.01], [0.35, 3.52, 4.63], [10.09, 4.94, 9.27], [4.74, 6.84, 7.11]], "Ti": [[2.12, 3.54, 5.44], [1.72, 8.35, 9.77], [3.37, 6.8, 5.88], [5.26, 8.57, 0.16], [9.57, 3.78, 6.28]]}}, "density": {"method": "The volume that VASP's r²SCAN+rVV10 gave after the learned potential's quench.", "known_error": "It was 4% from the measured density (root mean square) in 45 oxide glasses and dense films.", "g_per_cm3": 3.33}, "thermal_conductivity": {"method": "Calculated by the harmonic theory of Allen and Feldman, in r²SCAN+rVV10 without spin, by our plane-wave PAW DFT code. That relaxed the cell's atoms again at its volume, to 0.003 eV/Å, and found its force constants by perturbation theory, at 500 eV and Γ. They were interpolated to 4×4×4 wavevectors, with the long-ranged forces of the Born charges. A mode's diffusivity sums its couplings to the others by the heat flux, and we gave that sum's delta function a Gaussian's standard deviation of 1.5 meV, which is four spacings of the lower half of the modes. The modes have Bose–Einstein statistics, and the structure is frozen at every temperature. Anharmonicity, the long free paths of sound waves, any electrons' heat and a film's interfaces are left out.", "known_error": "It usually reads low, and it failed its check on films. For about 55 bulk oxide glasses at room temperature, it gave a median 0.8 of the measured value, and 0.65 to 1.1 for eight in ten. About a quarter of those were measured as diffusivities, which we multiplied by our own heat capacities. For 19 oxide and nitride films the median was 0.8 too, but that range was 0.5 to 1.6, and it predicted the changes between one laboratory's films no better than assuming none. In–Zn and In–Ga–Zn oxides read 0.45 to 0.75, and no oxide of Hf or Zr could be checked. Other temperatures are nearly unchecked, and the cold values can be much lower still, as Si₃N₄'s was at 100 K.", "cautions": ["Some of these results are doubtful; see the notes after them."], "at_300_k_w_per_m_k": 1.48, "along_x_y_and_z_at_300_k_w_per_m_k": [1.49, 1.57, 1.38], "by_temperature_w_per_m_k": {"100 K": 0.547, "150 K": 0.877, "200 K": 1.14, "250 K": 1.33, "300 K": 1.48, "400 K": 1.67, "500 K": 1.78, "600 K": 1.85}, "notes_on_the_results": {"cautions": ["In this cell, halving or doubling the Gaussian changes the value at 100 K by 12%."]}}, "dielectric_response": {"method": "Perturbation theory in r²SCAN+rVV10 by our DFT code, on a shifted 2×2×2 mesh, with the ions' part from the harmonic modes at Γ. One soft mode can dominate that part in a cell.", "known_error": "These weren't themselves checked against measurements. In 356 oxide cells both constants were a median 2% above those of a method in VASP, whose static constant erred by about 25% against measured oxides. That one was 1.6 to 1.8 times too high for five of nine films with much La or Zr, and only 0.4 to 0.6 of the four highest measured constants, those of Nb₂O₅, SrTa₂O₆, LaLuO₃ and a bismuth borate.", "electronic_dielectric_constant": 3.17, "static_dielectric_constant": 10.4, "mean_born_charges_e": {"Al": 2.87, "O": -1.94, "Ti": 4.09}}, "run_times": ["r²SCAN+rVV10 relaxation, perturbation theory with a field and Allen–Feldman sums in our DFT code (100 atoms): 347 s on 16 vCPUs (AMD EPYC)."]}